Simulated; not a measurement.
{"formula": "Zr3Co8Ga", "space_group": "R3m", "property": "relaxed structure and formation energy", "method": {"name": "r²SCAN", "program": "dft", "known_error": "On magnetic metals in our tests, it missed measured formation enthalpies by 0.08 eV per atom and volumes by 2% on average. Its competing phases and elements may have used any of our builds. Put on one zero, their energies agreed within 0.13 meV per atom in nine of ten, but about one magnetic run in fifty ended in another state."}, "notes": ["A learned potential took the relaxation's first steps, and DFT finished it. No distortion of lower symmetry was looked for, except any that an order of spins or orbitals brings, so the crystal may be unstable against one.", "The hull is built from a list of measured and predicted phases of these elements, in the same method. Most of those were relaxed by a learned potential and then loosely by DFT, which in a few left the potential's cell as it was.", "In our tests the cohesive energies of 22 transition metals missed by 0.4 eV per atom on average, and a compound carries its elements' errors in proportion.", "The states at the Fermi level are averaged over about 0.1 eV.", "A label such as Zr1 counts that element's sites, in the structure's order.", "The formation energy is relative to ω-Zr (lower in r²SCAN than its usual form), ferromagnetic fcc Co (lower in r²SCAN than its usual form) and α-Ga.", "Our list of phases has no other structure of this formula, so none was compared.", "r²SCAN puts the magnetic metals Cr, Fe and Co too low in energy beside many of their compounds, so one that has been made can seem unstable, most of all where that element is among its competing phases. In our tests, the formation energies of CoSb, Co₂P, Zr₂Co, HfCo₂, FeGe, FeSi and Cr₃Si lay about 0.1 to 0.2 eV per atom above measured ones, but those of Pt's alloys with Cr or Fe (CrPt₃, FePt, FePt₃ and Fe₃Pt) lay about as far below.", "r²SCAN can give a metal moments that are too large, or that the real one lacks, and can choose the wrong order."], "values": {"formation_energy_eV_per_atom": -0.223, "energy_above_hull_meV_per_atom": 64, "cohesive_energy_eV_per_atom": 5.03, "band_gap_eV": 0.0, "states_at_fermi_level_per_eV_per_atom": 0.98, "unenhanced_sommerfeld_coefficient_mJ_per_K2_per_mol_of_atoms": 2.3, "density_g_per_cm3": 8.35, "volume_Å3_per_atom": 13.5, "magnetic_order": "ferromagnetic", "kind_of_order_is_decided_in_this_method": true, "net_moment_μB_per_formula_unit": 9.32, "dimensions_of_bonding": 3, "is_polar": true, "nearest_neighbours_Å": {"Co–Co": 2.41, "Zr–Co": 2.75, "Co–Ga": 2.76}, "neighbours": {"Zr1": "12 Co (3 at 2.75, 3 at 2.83 and 6 at 2.90 Å), 3 Ga at 2.91 Å and 1 Zr at 3.04 Å", "Zr2": "12 Co (6 at 2.83, 3 at 2.86 and 3 at 2.89 Å) and 4 Zr at 3.04 Å", "Zr3": "12 Co (6 at 2.77, 3 at 2.88 and 3 at 2.99 Å), 1 Ga at 2.92 Å and 3 Zr at 3.04 Å", "Co1": "6 Co (3 at 2.41 and 3 at 2.44 Å), 3 Zr at 2.83 Å and 3 Ga at 2.83 Å [icosahedron]", "Co2": "6 Co (3 at 2.42 and 3 at 2.44 Å) and 6 Zr (3 at 2.86 and 3 at 2.88 Å) [icosahedron]", "Co3": "6 Co (1 at 2.41, 4 at 2.43 and 1 at 2.44 Å), 1 Ga at 2.76 Å and 5 Zr (2 at 2.83, 2 at 2.90 and 1 at 2.99 Å) [icosahedron]", "Co4": "6 Co (2 at 2.41, 1 at 2.42 and 3 at 2.44 Å), 4 Zr (1 at 2.75, 2 at 2.77 and 1 at 2.89 Å) and 2 Ga at 2.90 Å [icosahedron]", "Ga": "12 Co (3 at 2.76, 3 at 2.83 and 6 at 2.90 Å) and 4 Zr (3 at 2.91 and 1 at 2.92 Å)"}, "lowest_mixture_of_other_formulas": [{"formula": "Zr6Co23", "space_group": "Fm-3m", "share_of_atoms": 0.569, "formation_energy_eV_per_atom": -0.195, "structure_is_from": "the Materials Project"}, {"formula": "Co2ZrGa", "space_group": "Fm-3m", "share_of_atoms": 0.333, "formation_energy_eV_per_atom": -0.434, "structure_is_from": "the Materials Project"}, {"formula": "ZrCo", "space_group": "Pm-3m", "share_of_atoms": 0.098, "formation_energy_eV_per_atom": -0.318, "structure_is_from": "the Materials Project"}], "energy_above_that_mixture_meV_per_atom": 64}, "structure": {"cell": {"a": 4.856, "c": 23.798}, "sites": [["Zr", "3a", 0, 0, 0], ["Zr", "3a", 0, 0, 0.1276], ["Zr", "3a", 0, 0, 0.5108], ["Co", "3a", 0, 0, 0.3172], ["Co", "3a", 0, 0, 0.8169], ["Co", "9b", 0.1665, 0.8335, 0.3998], ["Co", "9b", 0.1657, 0.8343, 0.9002], ["Ga", "3a", 0, 0, 0.6334]], "relaxed_in": "r²SCAN", "before_relaxation": {"source": "a calculated one, made by putting other elements into a structure from the Materials Project or the Crystallography Open Database and relaxing it with the learned potential PET-OMat", "space_group": "R3m", "cell": {"a": 4.837, "c": 23.72}, "sites": [["Zr", "3a", 0, 0, 0], ["Zr", "3a", 0, 0, 0.1279], ["Zr", "3a", 0, 0, 0.5117], ["Co", "3a", 0, 0, 0.3167], ["Co", "3a", 0, 0, 0.8169], ["Co", "9b", 0.1672, 0.8328, 0.4003], ["Co", "9b", 0.1674, 0.8326, 0.9008], ["Ga", "3a", 0, 0, 0.6338]]}}, "notes_on_the_results": {"notes": ["The relaxed crystal is itself among the listed phases, one from Alexandria."]}, "run_times": {"relaxation_and_ground_state": ["The learned potential PET-OMat, first guess at the structure, which DFT may not use (12 atoms): 9 s on 4 vCPUs (AMD EPYC).", "r²SCAN single point, 3 runs (12 atoms, spin-polarised): from 44 s (64 k-points) to 9.2 min (242 k-points, light settings) on 4 vCPUs (Intel Xeon), summing to 13 min.", "r²SCAN single point, 7 runs (spin-polarised, light settings): from 2.2 min to 3.5 min (both of those: 12 atoms, 242 k-points) on 16 vCPUs (AMD EPYC), summing to 20 min.", "r²SCAN single point (24 atoms, 121 k-points, spin-polarised, light settings): 41 s on one H100 GPU.", "r²SCAN relaxation (12 atoms, 256 k-points, spin-polarised, 6 steps): 21 s on 16 vCPUs (AMD EPYC).", "r²SCAN relaxation, 4 runs (spin-polarised): from 69 s (12 atoms, 256 k-points, 7 steps) to 2.2 min (12 atoms, 256 k-points, 6 steps) on 4 vCPUs, summing to 6.9 min.", "r²SCAN single point, 14 runs: from 14 s (12 atoms, 256 k-points, spin-polarised, light settings) to 3.0 min (24 atoms, 128 k-points, spin-polarised, light settings) on 4 vCPUs, summing to 16 min.", "r²SCAN single point, 4 runs (spin-polarised): from 7 s (12 atoms, 242 k-points, light settings) to 33 s (24 atoms, 121 k-points, light settings) on 16 vCPUs (AMD EPYC), summing to 71 s.", "r²SCAN single point (24 atoms, 128 k-points, spin-polarised, light settings): 4 s on one H100 GPU.", "r²SCAN single point, with its SCF unconverged, 4 runs (24 atoms, 121 k-points, spin-polarised, light settings): 5.4 to 11 min each on 4 vCPUs, summing to 35 min.", "r²SCAN single point with band energies (12 atoms, 784 k-points, bands at 154 k-points, spin-polarised): 4 s on one H100 GPU.", "Together these used 11 vCPU-hours and 50 s of an H100."]}}